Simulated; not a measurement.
{"formula": "Ni4Cu3", "space_group": "I4/mmm", "property": "relaxed structure and formation energy", "method": {"name": "r²SCAN", "program": "dft", "known_error": "On magnetic metals in our tests, it missed measured formation enthalpies by 0.08 eV per atom and volumes by 2% on average. Its competing phases and elements may have used any of our builds. Put on one zero, their energies agreed within 0.13 meV per atom in nine of ten, but about one magnetic run in fifty ended in another state."}, "notes": ["A learned potential took the relaxation's first steps, and DFT finished it. No distortion of lower symmetry was looked for, except any that an order of spins or orbitals brings, so the crystal may be unstable against one.", "The hull is built from a list of measured and predicted phases of these elements, in the same method. Most of those were relaxed by a learned potential and then loosely by DFT, which in a few left the potential's cell as it was.", "In our tests the cohesive energies of 22 transition metals missed by 0.4 eV per atom on average, and a compound carries its elements' errors in proportion.", "The states at the Fermi level are averaged over about 0.1 eV.", "A label such as Ni1 counts that element's sites, in the structure's order.", "The formation energy is relative to ferromagnetic fcc Ni and fcc Cu.", "Our list of phases has no other structure of this formula, so none was compared.", "r²SCAN can give a metal moments that are too large, or that the real one lacks, and can choose the wrong order."], "caution": "Some of these results are doubtful; see the notes after them.", "structure": {"cell": {"a": 2.486, "c": 24.694}, "sites": [["Ni", "4e", 0, 0, 0.1403], ["Ni", "4e", 0, 0, 0.4271], ["Cu", "2a", 0, 0, 0], ["Cu", "4e", 0, 0, 0.287]], "relaxed_in": "r²SCAN", "before_relaxation": {"source": "a calculated one from the Alexandria database", "space_group": "I4/mmm", "cell": {"a": 2.507, "c": 25.095}, "sites": [["Ni", "4e", 0, 0, 0.1405], ["Ni", "4e", 0, 0, 0.4275], ["Cu", "2a", 0, 0, 0], ["Cu", "4e", 0, 0, 0.2872]]}}, "values": {"formation_energy_eV_per_atom": 0.036, "energy_above_hull_meV_per_atom": 36, "cohesive_energy_eV_per_atom": 4.29, "band_gap_eV": 0.0, "states_at_fermi_level_per_eV_per_atom": 0.68, "unenhanced_sommerfeld_coefficient_mJ_per_K2_per_mol_of_atoms": 1.6, "density_g_per_cm3": 9.26, "volume_Å3_per_atom": 10.9, "magnetic_order": "antiferromagnetic", "kind_of_order_is_decided_in_this_method": false, "net_moment_μB_per_formula_unit": 0.0, "dimensions_of_bonding": 3, "is_polar": false, "nearest_neighbours_Å": {"Ni–Ni": 2.42, "Cu–Cu": 2.49}, "neighbours": {"Ni1": "8 Ni (4 at 2.42 and 4 at 2.49 Å) and 4 Cu at 2.51 Å [cuboctahedron]", "Ni2": "8 Ni (4 at 2.42 and 4 at 2.49 Å) and 4 Cu at 2.52 Å [cuboctahedron]", "Cu1": "4 Cu at 2.49 Å and 8 Ni at 2.52 Å [cuboctahedron]", "Cu2": "8 Cu (4 at 2.49 and 4 at 2.54 Å) and 4 Ni at 2.51 Å [cuboctahedron]"}, "lowest_mixture_of_other_formulas": [{"formula": "Ni", "share_of_atoms": 0.571}, {"formula": "Cu", "share_of_atoms": 0.429}], "energy_above_that_mixture_meV_per_atom": 36}, "notes_on_the_results": {"notes": ["The relaxed crystal is itself among the listed phases, one from Alexandria.", "The magnetic order is undecided, since the lowest states are too close to rank with confidence."]}, "run_times": {"relaxation_and_ground_state": ["The learned potential PET-OMat, first guess at the structure, which DFT may not use (7 atoms): 8 s on 4 vCPUs (Intel Xeon).", "r²SCAN single point, 15 runs: from 11 s (7 atoms, 400 k-points, light settings) to 49 s (7 atoms, 1,152 k-points, spin-polarised) on 4 vCPUs (Intel Xeon), summing to 6.1 min.", "r²SCAN single point, 4 runs (spin-polarised): from 17 s (14 atoms, 196 k-points, light settings) to 58 s (28 atoms, 144 k-points, light settings) on 16 vCPUs (Intel Xeon), summing to 2.2 min.", "r²SCAN relaxation, 4 runs (spin-polarised, 5 steps): from 13 s (7 atoms, 484 k-points) to 49 s (14 atoms, 576 k-points) on 16 vCPUs (Intel Xeon), summing to 98 s.", "r²SCAN single point, 5 runs (spin-polarised, light settings): from 55 s (7 atoms, 400 k-points) to 4.0 min (14 atoms, 200 k-points) on 4 vCPUs (Intel Xeon), summing to 14 min.", "r²SCAN single point, 3 runs (14 atoms, 196 k-points, spin-polarised, light settings): 38 to 50 s each on 16 vCPUs (Intel Xeon), summing to 2.1 min.", "r²SCAN single point with band energies (14 atoms, 576 k-points, bands at 167 k-points, spin-polarised): 55 s on 16 vCPUs (Intel Xeon).", "Together these used 3.1 vCPU-hours."]}}